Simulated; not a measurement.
{"formula": "Mg6PdO8", "space_group": "Fm-3m", "property": "electric field gradients and quadrupole couplings", "method": {"name": "r²SCAN", "program": "dft", "known_error": "In our tests on 74 crystals, 83 quadrupole couplings of various elements lay typically 10% from the measured ones, and within 25% four times in five, though small ones can be far off."}, "notes": ["The gradients are for atoms at rest. Vzz is the tensor's principal value of largest size. A coupling is the size of eQVzz/h, for the isotope's tabulated quadrupole moment Q (Stone, IAEA, INDC(NDS)-0833, 2021). A site's number counts its element's sites in the structure's order.", "The remaining notes are on the crystal's structure and ground state.", "In our tests on compounds of Rh, Ir, Pd, Pt or Au with oxygen or a halogen, the gap in r²SCAN was typically 30 to 50% narrower than HSE06's, which may itself be too wide."], "values": {"sites": {"Mg": {"Vzz_1e21_V_per_m2": 0.34, "asymmetry": 0.12, "Vzz_axis": "along ⟨110⟩", "isotope": "25Mg", "quadrupole_coupling_size_MHz": 1.65, "highest_NQR_line_MHz": 0.494}, "Pd": {"Vzz_1e21_V_per_m2": 0.0}, "O1": {"Vzz_1e21_V_per_m2": 0.0}, "O2": {"Vzz_1e21_V_per_m2": 10.3, "asymmetry": 0.0, "isotope": "17O", "quadrupole_coupling_size_MHz": 6.38, "highest_NQR_line_MHz": 1.92}}}, "structure": {"cell": {"a": 8.429}, "sites": [["Mg", "24d", 0, 0.25, 0.25], ["Pd", "4a", 0, 0, 0], ["O", "8c", 0.25, 0.25, 0.25], ["O", "24e", 0.2377, 0, 0]], "relaxed_in": "r²SCAN", "starting_structure": "a guess, made by putting other elements into another crystal's structure, and relaxing or resizing it with learned potentials"}, "ground_state": {"method": "r²SCAN", "program": "dft", "energy_above_hull_meV_per_atom": 0, "magnetic_order": "none"}, "notes_on_the_results": {"notes": ["Among the atoms of Mg, Vzz lies along 6 different directions."]}, "run_times": {"this_property": ["r²SCAN single point with electric field gradients (15 atoms, 7×7×7 k-mesh): 4 s on 4 vCPUs (AMD EPYC)."]}}